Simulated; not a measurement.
{"formula": "Y5Ag4In", "space_group": "P4/mmm", "property": "relaxed structure and formation energy", "method": {"name": "r²SCAN", "program": "dft", "known_error": "On alloys and other crystals with few anions or none in our tests, it missed measured formation enthalpies by 0.05 eV per atom and volumes by 1.5% on average. Its competing phases and elements may have used any of our builds. Put on one zero, their energies agreed within 0.13 meV per atom in nine of ten, but about one magnetic run in fifty ended in another state."}, "notes": ["A learned potential took the relaxation's first steps, and DFT finished it. No distortion of lower symmetry was looked for, except any that an order of spins or orbitals brings, so the crystal may be unstable against one.", "The hull is built from a list of measured and predicted phases of these elements, in the same method. Most of those were relaxed by a learned potential and then loosely by DFT, which in a few left the potential's cell as it was.", "In our tests the cohesive energies of 22 transition metals missed by 0.4 eV per atom on average, and a compound carries its elements' errors in proportion.", "The states at the Fermi level are averaged over about 0.1 eV.", "A label such as Y1 counts that element's sites, in the structure's order.", "The formation energy is relative to hcp Y (ferromagnetic in r²SCAN, unlike the real metal; the moments lower that metal by about 40 meV per Y atom), fcc Ag and tetragonal In.", "Our list of phases has no other structure of this formula, so none was compared."], "values": {"formation_energy_eV_per_atom": -0.384, "energy_above_hull_meV_per_atom": 7, "cohesive_energy_eV_per_atom": 3.83, "band_gap_eV": 0.0, "states_at_fermi_level_per_eV_per_atom": 0.67, "unenhanced_sommerfeld_coefficient_mJ_per_K2_per_mol_of_atoms": 1.59, "density_g_per_cm3": 6.75, "volume_Å3_per_atom": 24.39, "magnetic_order": "none", "dimensions_of_bonding": 3, "is_polar": false, "nearest_neighbours_Å": {"Y–Ag": 3.14, "Y–In": 3.26}, "neighbours": {"Y1": "8 Ag at 3.14 Å and 6 Y (2 at 3.61 and 4 at 3.64 Å)", "Y2": "8 Ag (4 at 3.14 and 4 at 3.15 Å) and 6 Y (1 at 3.60, 1 at 3.61 and 4 at 3.64 Å)", "Y3": "4 Ag at 3.14 Å, 4 In at 3.26 Å and 5 Y (1 at 3.60 and 4 at 3.64 Å)", "Ag1": "8 Y (4 at 3.14 and 4 at 3.15 Å) and 6 Ag (1 at 3.58, 1 at 3.62 and 4 at 3.64 Å)", "Ag2": "8 Y at 3.14 Å and 5 Ag (1 at 3.62 and 4 at 3.64 Å)", "In": "8 Y at 3.26 Å and 4 In at 3.64 Å"}, "shortest_distances_of_other_pairs_Å": {"Ag–In": 3.79}, "lowest_mixture_of_other_formulas": [{"formula": "YAg", "space_group": "Pm-3m", "share_of_atoms": 0.6, "formation_energy_eV_per_atom": -0.323, "structure_is_from": "the Materials Project"}, {"formula": "Y2AgIn", "space_group": "Fm-3m", "share_of_atoms": 0.4, "formation_energy_eV_per_atom": -0.495, "structure_is_by_analogy": true}], "energy_above_that_mixture_meV_per_atom": 7}, "structure": {"cell": {"a": 3.639, "c": 18.411}, "sites": [["Y", "1a", 0, 0, 0], ["Y", "2g", 0, 0, 0.1959], ["Y", "2g", 0, 0, 0.3914], ["Ag", "2h", 0.5, 0.5, 0.0973], ["Ag", "2h", 0.5, 0.5, 0.2939], ["In", "1d", 0.5, 0.5, 0.5]], "relaxed_in": "r²SCAN", "before_relaxation": {"source": "a calculated one from the Alexandria database", "space_group": "P4/mmm", "cell": {"a": 3.632, "c": 18.755}, "sites": [["Y", "1a", 0, 0, 0], ["Y", "2g", 0, 0, 0.1965], ["Y", "2g", 0, 0, 0.3923], ["Ag", "2h", 0.5, 0.5, 0.0975], ["Ag", "2h", 0.5, 0.5, 0.2947], ["In", "1d", 0.5, 0.5, 0.5]]}}, "notes_on_the_results": {"notes": ["The relaxed crystal is itself among the listed phases, one from Alexandria.", "No lower state came from starting with parallel or opposed spins."]}, "run_times": {"relaxation_and_ground_state": ["The learned potential PET-MAD, first guess at the structure, which DFT may not use (10 atoms): 10 s on 4 vCPUs (Intel Xeon).", "r²SCAN single point, 10 runs: from 8 s (10 atoms, 128 k-points, light settings) to 39 s (20 atoms, 64 k-points, spin-polarised, light settings) on 4 vCPUs (AMD EPYC), summing to 3.2 min.", "r²SCAN single point, 3 runs (20 atoms, spin-polarised, light settings): from 13 s (81 k-points) to 18 s (64 k-points) on 16 vCPUs (AMD EPYC), summing to 48 s.", "r²SCAN relaxation (10 atoms, 162 k-points, 4 steps): 10 s on 16 vCPUs (AMD EPYC).", "r²SCAN single point with band energies (10 atoms, 256 k-points, bands at 124 k-points): 11 s on 16 vCPUs (AMD EPYC).", "Together these used 32 vCPU-minutes."]}}